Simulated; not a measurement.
{"material": "amorphous Si₅₇Al₂₃B₁₂Ba₈ oxynitride with 48% N", "nominal_atomic_percent": {"Al": 9.55, "B": 4.98, "Ba": 3.32, "N": 28.06, "O": 30.4, "Si": 23.68}, "how_its_cells_were_made": "The learned potential PET-MAD-S 1.6 cooled 6 melts of about 103 atoms (starting temperature 4000 to 4400 K) at 110 to 120 K/ps, with its pressure corrected to DFT's, to 45% of their starting temperature, and then to 300 K in a few ps. VASP, in r²SCAN+rVV10 without spin, then relaxed each glass's atoms and volume at 0 K. Springs kept the hot anions from pairing. So fast a quench leaves more disorder than a real glass has, and the composition may really crystallise or unmix.", "cell": "Number 2 of 6. One cell's values scatter about the glass's.", "atoms_in_the_cell": {"Al": 10, "B": 5, "Ba": 4, "N": 29, "O": 31, "Si": 24}, "structure": {"method": "A learned potential's quench, last relaxed in r²SCAN+rVV10 by our DFT code.", "cubic_cell_side_angstrom": 10.861, "positions_angstrom": {"Al": [[1.8, 7.03, 3.99], [7.03, 3.26, 0.36], [10.85, 10.8, 8.15], [2.3, 5.75, 10.66], [5.45, 10.42, 2.1], [5.57, 4.87, 2.61], [6.94, 8.46, 2.51], [5.05, 10.5, 8.85], [8.07, 10.25, 8.08], [9.49, 8.43, 3.78]], "B": [[3.37, 7.33, 5.96], [0.84, 1.8, 6.06], [6.19, 4.23, 7.61], [10.01, 6.5, 5.87], [10.0, 9.24, 5.89]], "Ba": [[2.11, 4.73, 7.27], [5.91, 0.73, 5.63], [1.57, 10.61, 3.01], [9.13, 3.73, 6.89]], "N": [[1.45, 9.14, 0.85], [10.77, 9.45, 9.44], [9.09, 0.09, 0.47], [8.06, 3.01, 1.87], [4.12, 7.2, 7.23], [1.27, 5.25, 3.76], [5.45, 9.07, 3.45], [10.56, 3.07, 3.31], [9.47, 5.68, 4.75], [4.29, 6.78, 4.88], [6.94, 4.77, 3.76], [9.37, 7.9, 5.76], [9.57, 5.38, 2.04], [6.97, 6.63, 5.82], [5.02, 6.56, 2.11], [0.13, 7.52, 3.04], [5.36, 3.03, 2.95], [6.63, 0.43, 8.43], [5.24, 8.75, 9.21], [10.46, 3.82, 0.42], [4.0, 6.34, 10.2], [0.75, 6.43, 0.41], [7.98, 2.26, 4.59], [1.55, 2.87, 5.48], [1.23, 0.97, 7.2], [8.11, 2.52, 9.92], [6.51, 2.89, 7.43], [6.73, 6.92, 10.49], [6.32, 9.24, 0.97]], "O": [[0.13, 3.62, 8.47], [6.9, 0.61, 2.35], [2.53, 2.77, 3.03], [10.38, 1.52, 5.56], [3.66, 2.58, 0.79], [9.08, 5.73, 10.08], [5.97, 4.68, 0.77], [1.95, 4.15, 10.13], [5.22, 4.84, 6.82], [9.29, 0.66, 8.67], [8.22, 7.14, 8.12], [6.9, 5.0, 8.57], [7.96, 7.31, 3.38], [4.08, 0.64, 2.54], [7.26, 9.25, 6.82], [9.74, 9.98, 7.0], [8.45, 9.49, 2.78], [9.64, 0.73, 3.01], [3.93, 0.08, 7.52], [10.76, 6.03, 6.81], [2.89, 8.05, 3.1], [9.7, 8.24, 0.77], [2.08, 7.57, 5.69], [10.53, 9.65, 4.73], [0.14, 1.67, 10.18], [2.43, 8.17, 9.19], [2.09, 10.7, 9.38], [5.67, 2.62, 10.04], [4.51, 0.37, 10.39], [8.05, 9.17, 9.65], [3.22, 2.14, 8.95]], "Si": [[4.46, 7.7, 3.34], [9.35, 1.37, 10.17], [10.17, 5.5, 0.42], [9.65, 3.64, 1.93], [6.82, 2.04, 8.84], [9.57, 1.9, 4.17], [5.31, 6.35, 6.19], [2.62, 0.79, 8.16], [3.98, 7.64, 8.96], [5.36, 6.21, 0.41], [7.73, 6.18, 9.33], [3.96, 2.27, 2.39], [0.42, 7.89, 1.27], [7.13, 3.09, 3.37], [7.88, 7.78, 6.67], [0.53, 3.29, 9.97], [4.18, 1.93, 10.28], [1.51, 9.3, 10.03], [8.43, 0.14, 2.08], [10.52, 5.79, 3.36], [9.49, 9.43, 10.54], [7.8, 6.01, 4.38], [1.31, 3.51, 3.93], [6.52, 8.61, 10.33]]}}, "density": {"method": "The volume that VASP's r²SCAN+rVV10 gave after the learned potential's quench.", "known_error": "It was 4% from the measured density (root mean square) in 45 oxide glasses and dense films.", "g_per_cm3": 3.17}, "thermal_conductivity": {"method": "Calculated by the harmonic theory of Allen and Feldman, in r²SCAN+rVV10 without spin, by our plane-wave PAW DFT code. That relaxed the cell's atoms again at its volume, to 0.003 eV/Å, and found its force constants by perturbation theory, at 500 eV and Γ. They were interpolated to 4×4×4 wavevectors, with the long-ranged forces of the Born charges. A mode's diffusivity sums its couplings to the others by the heat flux, and we gave that sum's delta function a Gaussian's standard deviation of 1.6 meV, which is four spacings of the lower half of the modes. The modes have Bose–Einstein statistics, and the structure is frozen at every temperature. Anharmonicity, the long free paths of sound waves, any electrons' heat and a film's interfaces are left out.", "known_error": "It usually reads low, and it failed its check on films. For about 55 bulk oxide glasses at room temperature, it gave a median 0.8 of the measured value, and 0.65 to 1.1 for eight in ten. About a quarter of those were measured as diffusivities, which we multiplied by our own heat capacities. For 19 oxide and nitride films the median was 0.8 too, but that range was 0.5 to 1.6, and it predicted the changes between one laboratory's films no better than assuming none. In–Zn and In–Ga–Zn oxides read 0.45 to 0.75, and no oxide of Hf or Zr could be checked. Other temperatures are nearly unchecked, and the cold values can be much lower still, as Si₃N₄'s was at 100 K.", "at_300_k_w_per_m_k": 0.964, "along_x_y_and_z_at_300_k_w_per_m_k": [1.01, 0.973, 0.903], "by_temperature_w_per_m_k": {"100 K": 0.387, "150 K": 0.597, "200 K": 0.756, "250 K": 0.874, "300 K": 0.964, "400 K": 1.08, "500 K": 1.16, "600 K": 1.21}}, "dielectric_response": {"method": "Perturbation theory in r²SCAN+rVV10 by our DFT code, on a shifted 2×2×2 mesh, with the ions' part from the harmonic modes at Γ. One soft mode can dominate that part in a cell.", "known_error": "These weren't themselves checked against measurements. In 356 oxide cells both constants were a median 2% above those of a method in VASP, whose static constant erred by about 25% against measured oxides. That one was 1.6 to 1.8 times too high for five of nine films with much La or Zr, and only 0.4 to 0.6 of the four highest measured constants, those of Nb₂O₅, SrTa₂O₆, LaLuO₃ and a bismuth borate.", "electronic_dielectric_constant": 3.24, "static_dielectric_constant": 8.29, "mean_born_charges_e": {"Al": 2.7, "B": 2.04, "Ba": 2.71, "N": -2.24, "O": -1.92, "Si": 3.19}}, "run_times": ["r²SCAN+rVV10 relaxation, perturbation theory with a field and Allen–Feldman sums in our DFT code (103 atoms): 399 s on 16 vCPUs (AMD EPYC)."]}